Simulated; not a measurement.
{"formula": "La2SiO5", "space_group": "P2_1/c", "property": "lattice thermal conductivity", "of": {"temperature_K": 600}, "method": {"name": "the phonons' Boltzmann equation with three-phonon, four-phonon and isotope scattering, and wave-like tunnelling between branches, on forces from r²SCAN", "program": "The DFT code, phono3py 4.13 and FourPhonon 1.3, with our own scripts for the force constants", "known_error": "In our test of r²SCAN near 300 K on 7 crystals with such strongly damped phonons, it was typically a factor of 1.4 from the measured value, and mostly too low."}, "notes": ["The crystal is taken as perfectly ordered, and any mixing of its elements on one kind of site, as in a solid solution, would usually lower the conductivity, and greatly if their masses differ widely.", "The conductivity is a mean over directions, for the perfect lattice as it is at 0 K, whether or not that survives to this temperature.", "The force constants were fitted to the forces in 70 randomly displaced supercells, with Born charges found by perturbation theory with r²SCAN.", "The strongest bonds set the cubic forces' share, which says little of a loosely held atom.", "The carriers' medians are weighted by the heat that each mode carries, and that of the free path needn't be the product of the other two. These medians follow whichever modes still carry the heat, so more scattering can raise them.", "Branches are counted from the lowest at each wavevector.", "The phonons' mesh has 275 wavevectors, and a listed mode's share of the heat is that of all its equivalent wavevectors together. The modes nearest Γ also stand for the longer waves that the mesh misses, so their shares, and those of the lowest frequencies, depend on the mesh.", "Tunnelling between branches is in the conductivity, and is left out of the shares of the heat and of the medians.", "An element's sites are numbered in the order in which the structure lists them.", "Wavevectors q are in the reciprocal axes of the conventional cell.", "The remaining notes are on the crystal's structure and ground state.", "A crystal with this formula and space group has been made, but this one began from another, predicted structure, and needn't have the same arrangement of atoms.", "The gap in r²SCAN is typically 20 to 30% too narrow, by our tests."], "caution": "Some of these results are doubtful; see the notes after them.", "values": {"conductivity_W_per_m_K": 1.3, "conductivity_by_axis_W_per_m_K": {"a": 1.5, "b": 1.4, "c": 1.1}, "isotopically_pure_conductivity_W_per_m_K": 1.3, "conductivity_in_100_nm_grains_W_per_m_K": 1.2, "conductivity_by_axis_within_one_100_nm_grain_W_per_m_K": {"a": 1.3, "b": 1.2, "c": 1.1}, "frequency_below_which_heat_is_carried_in_100_nm_grains_cm-1": {"50%": 52, "90%": 446}, "percent_of_heat_by_the_lowest_three_branches_in_100_nm_grains": 59, "lattice_thermal_diffusivity_mm2_per_s": 0.52, "isochoric_heat_capacity_MJ_per_m3_K": 2.57, "heat_carriers": {"median_free_path_nm": 9.3, "median_speed_km_per_s": 2.7, "median_lifetime_ps": 2.8, "percent_of_heat_capacity_that_carries_half_the_heat": 0.43}, "frequency_below_which_heat_is_carried_cm-1": {"50%": 46, "90%": 410}, "percent_of_heat_by_frequency_cm-1": {"0 to 100": 74, "100 to 200": 10, "200 to 300": 3, "300 to 400": 2, "400 to 500": 4, "500 to 600": 2, "over 600": 4}, "percent_of_heat_by_branch": {"1": 28, "2": 24, "3": 13, "4": 2, "5": 2, "6": 1, "7 to 96": 30}, "modes_that_carry_the_most_heat": [{"branch": 1, "at": "q = (1/11, 0, 0)", "equivalent_wavevectors": 2, "frequency_cm-1": 22, "speed_km_per_s": 3.2, "lifetime_ps": 33, "percent_of_heat": 5.6}, {"branch": 2, "at": "q = (0, 1/5, 0)", "equivalent_wavevectors": 2, "frequency_cm-1": 22, "speed_km_per_s": 3.3, "lifetime_ps": 23, "percent_of_heat": 3.8}, {"branch": 1, "at": "q = (0, 1/5, 0)", "equivalent_wavevectors": 2, "frequency_cm-1": 18, "speed_km_per_s": 2.8, "lifetime_ps": 23, "percent_of_heat": 2.7}, {"branch": 1, "at": "q = (0, 0, 1/5)", "equivalent_wavevectors": 2, "frequency_cm-1": 19, "speed_km_per_s": 3.0, "lifetime_ps": 16, "percent_of_heat": 2.2}, {"branch": 2, "at": "q = (0, 1/5, 1/5)", "equivalent_wavevectors": 4, "frequency_cm-1": 29, "speed_km_per_s": 3.3, "lifetime_ps": 7.4, "percent_of_heat": 2.0}, {"branch": 3, "at": "q = (0, 1/5, 0)", "equivalent_wavevectors": 2, "frequency_cm-1": 34, "speed_km_per_s": 4.9, "lifetime_ps": 5.5, "percent_of_heat": 1.9}, {"branch": 1, "at": "q = (0, 1/5, 1/5)", "equivalent_wavevectors": 4, "frequency_cm-1": 25, "speed_km_per_s": 2.5, "lifetime_ps": 12, "percent_of_heat": 1.9}, {"branch": 2, "at": "q = (1/11, 1/5, 0)", "equivalent_wavevectors": 4, "frequency_cm-1": 32, "speed_km_per_s": 3.3, "lifetime_ps": 6.1, "percent_of_heat": 1.8}], "heat_capacity_weighted_anharmonic_linewidth_percent_of_frequency": 7.7, "cubic_forces_at_classical_thermal_displacements_percent_of_harmonic": 20, "four_phonon_percent_of_heat_carrying_phonons_scattering": 11, "tunnelling_percent_of_conductivity": 43}, "structure": {"cell": {"a": 4.28, "b": 10.501, "c": 10.494, "beta": 90.72}, "sites": [["La", "4e", 0.2398, 0.0626, 0.139], ["La", "4e", 0.2447, 0.7081, 0.0787], ["Si", "4e", 0.3325, 0.1359, 0.7004], ["O", "4e", 0.2322, 0.2476, 0.2987], ["O", "4e", 0.2336, 0.5137, 0.2216], ["O", "4e", 0.2471, 0.5973, 0.4821], ["O", "4e", 0.2617, 0.1863, 0.5557], ["O", "4e", 0.2928, 0.6339, 0.7675]], "relaxed_in": "r²SCAN", "starting_structure": "a calculated one from the Alexandria database"}, "ground_state": {"method": "r²SCAN", "program": "dft", "energy_above_hull_meV_per_atom": 66, "magnetic_order": "none"}, "notes_on_the_results": {"notes": ["The conductivity would be 9% higher without four-phonon scattering, and unchanged in the relaxation-time approximation.", "Our own correction for the longest sound waves, which phono3py's mesh samples poorly, gives 10% of the conductivity.", "The grains' walls are taken to scatter every phonon. The conductivity in grains includes 0.57 W/(m K) of tunnelling, which was calculated again with the walls' scattering added to the modes' widths. The values by axis within one grain include tunnelling.", "Tunnelling isn't calculated again for the mean values without four-phonon scattering and with one isotope of each element, but is held at 0.57 W/(m K).", "By the fitted force constants, the lowest optical mode at Γ is 75 cm⁻¹, with 83% of its kinetic energy on La (62% on La2 and 21% on La1) and 12% on O; and the lowest mode of the waves that double the cell, at q = (0, 1/2, 0), is 44 cm⁻¹, with 76% of its kinetic energy on La (39% on La1 and 37% on La2) and 18% on O. A mode can be low because its atoms are heavy, so these shares needn't show which atom is held most loosely.", "At 600 K its phonons are strongly damped. Heat then also shifts their frequencies, which is left out, and can change the value by a third or more.", "A separate calculation of its harmonic spectrum, by frozen waves, found no imaginary mode at its own wavevectors.", "The remaining notes are on the crystal's structure and ground state.", "The crystal lies 66 meV per atom above another structure of this formula, one from the Materials Project in space group P2_1/c too but with its atoms arranged differently."]}, "run_times": {"this_property": ["Drawing of randomly displaced supercells: 3 s on 4 vCPUs (AMD EPYC).", "r²SCAN single point, 74 runs: from 12 s (96 atoms, 3 k-points) to 83 s (160 atoms, 4 k-points) on 16 vCPUs, summing to 37 min.", "r²SCAN DFPT permittivity and Born charges with their ground state (32 atoms, 24 k-points, further k-points of its own for the field's response): 38 s on 16 vCPUs (AMD EPYC).", "phono3py and FourPhonon, phonon Boltzmann transport with three-phonon scattering and randomly sampled four-phonon processes, after a fit of force constants to given forces (32 atoms, 275 three-phonon q-points): 17 min on 16 vCPUs (Intel Xeon).", "Together these used 15 vCPU-hours."]}}